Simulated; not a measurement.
{"formula": "Ce5Tl3", "space_group": "I4/mcm", "property": "surface energy and work function", "of": {"face": "(2 1 1)", "termination": "Ce, with Ce at 0.64 Å beneath it as cut"}, "method": {"name": "r²SCAN on a slab", "program": "dft", "known_error": "In our r²SCAN tests on four faces of Fe and Ni, work functions were 0.25 to 1.0 eV too low, and Fe's mean surface energy matched measurement; other magnets' are untested."}, "notes": ["The slab was started in the crystal's magnetic order, and no other was tried at the face.", "Its f electrons can settle in other orbitals than the crystal's, which isn't checked directly. In our tests that moved a metal's surface energy by about 0.1 J/m², and made an oxide's far too high.", "The surface stress is rough: in our test on one face of a metal, it went from 0.8 to 1.9 N/m with the mesh and the thickness.", "The moments are sizes, for each element's outermost atoms, however deep those lie. Each is within a sphere whose radius is about 0.4 of its atom's shortest bond, so a change in that bond at the face changes the value by that alone.", "The cut isn't flat, but goes round some atoms.", "The cut breaks 19.2 Ce–Ce (3.08 to 4.02 Å), 16.7 Ce–Tl (3.27 to 3.56 Å) and 0.8 Tl–Tl (3.08 Å) bonds per nm², for the two new faces together.", "The slab is bare and stoichiometric. A learned potential (PET-OMat) chose its cut and starting positions, from which r²SCAN relaxed it, with its middle held. A reconstruction may have been missed, and no other thickness was tried.", "The values leave out spin–orbit coupling.", "The remaining notes are on the crystal's structure and ground state.", "r²SCAN leaves the 4f electron of trivalent Ce at the Fermi level, which can make an insulator a metal. A partly filled 4f shell has several states in r²SCAN, and a calculation can end in one that is up to 0.1 eV per atom above the lowest.", "r²SCAN can give a metal moments that are too large, or that the real one lacks, and can choose the wrong order."], "caution": "Some of these results are doubtful; see the notes after them.", "values": {"surface_energy_J_per_m2": 0.92, "work_function_eV": 2.79, "tensile_surface_stress_averaged_over_directions_N_per_m": 1.1, "outer_atoms_move_out_from_slab_middle_A": {"Ce": -0.48}, "moment_within_spheres_of_topmost_atoms_μB": {"Ce": 1.33}, "their_moment_within_spheres_in_the_crystal_μB": {"Ce": 1.15}}, "structure": {"cell": {"a": 12.742, "c": 6.167}, "sites": [["Ce", "4b", 0, 0.5, 0.25], ["Ce", "16k", 0.0866, 0.222, 0], ["Tl", "4a", 0, 0, 0.25], ["Tl", "8h", 0.1598, 0.6598, 0]], "relaxed_in": "r²SCAN", "starting_structure": "a calculated one from the Open Quantum Materials Database", "slab": {"atoms": 48, "thickness_A": 12.6, "surface_cell": {"a": 9.52, "b": 12.91, "gamma": 103.4}}}, "ground_state": {"method": "r²SCAN", "program": "dft", "energy_above_hull_meV_per_atom": 0, "magnetic_order": "ferromagnetic"}, "notes_on_the_results": {"notes": ["Those differ slightly, which adds to the error of any difference between the runs, and can by itself fail a check.", "Relaxing forms new Ce–Tl bonds of 3.21 Å in place of severed ones.", "It moves Ce atoms by up to 4.1 Å, so the values are of a face that has rearranged, and may no longer end as it was cut.", "The remaining notes are on the crystal's structure and ground state.", "Learned potentials relaxed some other structures of this formula and put them higher, and DFT didn't calculate them, so one may still be lower."]}, "run_times": {"this_property": ["The learned potential PET-OMat, first guess at the structure, which DFT may not use (16 atoms): 12 s on 4 vCPUs (AMD EPYC).", "The learned potential PET-OMat, screening and relaxations of candidate slabs, 4 runs (at most 96 atoms): from 1.7 min (1 face) to 12 min (12 faces) on 16 vCPUs (AMD EPYC), summing to 21 min.", "r²SCAN relaxation in a fixed cell, 5 runs (spin-polarised, cell with vacuum): from 22 min (32 atoms, 16 k-points, 23 steps) to 64 min (64 atoms, 12 k-points, 13 steps) on 16 vCPUs, summing to 3.2 h.", "r²SCAN single point, 8 runs (spin-polarised): from 8.7 min (16 atoms, 480 k-points) to 54 min (32 atoms, 36 k-points, cell with vacuum) on 16 vCPUs, summing to 2.7 h.", "r²SCAN single point (16 atoms, 432 k-points, spin-polarised): 21 min on 16 vCPUs (Intel Xeon).", "Together these used 106 vCPU-hours.", "These runs were for 5 cuts of its faces together."]}}